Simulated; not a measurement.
{"formula": "MgGaF5", "space_group": "C222_1", "property": "point defect", "of": {"defect": "interstitial H"}, "method": {"name": "DD-RSH-CAM supercell at one k-point, with the atoms held where r²SCAN left them after a search in PBEsol, and corrected for its size", "program": "VASP 6.6.1, with our DFT code for the band gap and the permittivities, and pydefect 0.10.1 for the correction", "known_error": "Hydrogen's levels were 0.13 eV from measured ones on average in eight semiconductors, though in wide gaps it came out deep where a shallow state is also seen."}, "notes": ["Charges from +1 to −1 were calculated, in a supercell of 84 atoms whose images lie 10.0 Å apart. There, at one mean-value k-point, away from Γ, VASP relaxed eleven defect structures with PBEsol, and then, with r²SCAN, the best at each charge that the defect held. A relaxation stops, often at its first step in the second functional, once it is predicted to gain under 4 meV more in the first or 8 meV in the second, and that gain is counted. One that runs out of steps may have up to 50 meV left. The size correction (after Kumagai and Oba) uses a static permittivity of 5.5 to 6.5 by axis.", "Only its likeliest places were calculated, so a lower one may have been missed. Only the nearest neighbours are listed, so longer bonds may be left out.", "In our tests on seven alkali halides, DD-RSH-CAM's gap was within 0.45 eV of the measured one in five, and 0.8 and 1.3 eV too wide in the two fluorides. So this gap may be too wide, and levels may lie nearer one edge or both than is given.", "The remaining notes are on the crystal's structure and ground state.", "The gap of a halide in r²SCAN is typically 25 to 35% too narrow, by our tests."], "caution": "Some of these results are doubtful; see the notes after them.", "structure": {"cell": {"a": 4.744, "b": 14.141, "c": 4.575}, "sites": [["Mg", "4b", 0, 0.1887, 0.25], ["Ga", "4b", 0, 0.4083, 0.25], ["F", "4a", 0.6626, 0, 0], ["F", "8c", 0.1716, 0.3026, 0.0338], ["F", "8c", 0.1953, 0.1018, 0.9973]], "relaxed_in": "r²SCAN", "starting_structure": "a calculated one, made by putting other elements into a structure from the Materials Project or the Crystallography Open Database and relaxing it with the learned potential PET-OMat"}, "values": {"host_band_gap_eV": 12.85, "stable_charges": [1, -1], "transition_levels": [{"charges": "+1/-1", "above_valence_band_eV": 9.77, "below_conduction_band_eV": 3.08}]}, "ground_state": {"method": "r²SCAN", "program": "our DFT code", "energy_above_hull_meV_per_atom": 17, "magnetic_order": "none"}, "notes_on_the_results": {"notes": ["VASP then ran DD-RSH-CAM on three of the defect's structures and on the perfect cell, with the atoms held. Those are the states that were stable in r²SCAN or might become so, and the hybrid hasn't tested any other charge. The valence-band top is the perfect cell's highest level, moved by r²SCAN's step from its k-point to the true top, and the gap of 12.8 eV is DD-RSH-CAM's by our DFT code. DD-RSH-CAM's share of exact exchange falls from 100% at short range to 47% at long range, which is the inverse of the crystal's electronic permittivity, and is half way between at 0.3 Å.", "As the Fermi level rises through the gap, the defect's charge goes from +1 to −1. (+1/−1) lies 9.77 eV above the valence-band top and 3.08 eV below the conduction-band bottom. It takes more than one electron at once (negative U), and there the charge 0 lies 0.87 eV higher.", "Counting from the valence-band top, the study from r²SCAN's energies, in HSE06's gap of 8.3 eV, has (+1/−1) at 6.51 eV. That puts (+1/−1) 1.83 eV below HSE06's conduction-band bottom.", "At a charge of +1, it has 1 F at 1.07 Å. At a charge of −1, it has 1 Ga at 1.54 Å, and one F atom has moved 1.1 Å away from it.", "At a charge of −1, DD-RSH-CAM leaves a force of 0.7 eV/Å, net of any in the perfect cell, on an atom, so that state might gain up to some tenths of an eV by relaxing."]}, "run_times": {"this_property": ["Our DFT code, r²SCAN DFPT permittivity and Born charges with their ground state (14 atoms, 75 k-points, further k-points of its own for the field's response): 9 s on 16 vCPUs (AMD EPYC).", "Our DFT code, RPA@r²SCAN dielectric matrix at one q-point with its ground state (14 atoms, 6 k-points, 640 empty bands, 150 eV screening cutoff): 28 s on 16 vCPUs (Intel Xeon).", "Our DFT code, DD-RSH-CAM single point (14 atoms, 36 k-points): 58 s on 16 vCPUs (Intel Xeon).", "Our DFT code, r²SCAN single point (14 atoms, 75 k-points): 11 s on 4 vCPUs (Intel Xeon).", "Our DFT code, HSE06 single point (14 atoms, 36 k-points): 16 s on 16 vCPUs (AMD EPYC).", "Our DFT code, r²SCAN single point with band energies (14 atoms, 144 k-points, bands at 4 k-points): 12 s on 4 vCPUs (AMD EPYC).", "Our DFT code, r²SCAN DFPT Γ-point phonons, permittivity and Born charges with their ground state (14 atoms, 75 k-points, further k-points of its own for the field's response): 27 s on 16 vCPUs (AMD EPYC).", "pydefect, finite-size charge corrections, 13 runs: 2 to 3 s each on 4 vCPUs (AMD EPYC), summing to 32 s.", "Its runs, timed or not, include those on the perfect crystal, and the semilocal search for the defect's structures."]}}